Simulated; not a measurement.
{"formula": "BiVO4", "space_group": "I4_1/a", "property": "point defect", "of": {"defect": "Mo on V's site"}, "method": {"name": "DD-RSH-CAM supercell at one k-point, with the atoms held where r²SCAN left them after a search in PBEsol, and corrected for its size", "program": "VASP 6.6.1, with our DFT code for the band gap and the permittivities, and pydefect 0.10.1 for the correction", "known_error": "Seventeen donors' levels were 0.19 eV from measured ones on average, but the six deeper than 0.1 eV were 0.4 off and the worst 1.7."}, "notes": ["Charges from +1 to −1 were calculated, in a supercell of 60 atoms whose images lie 10.0 Å apart. There, at one mean-value k-point, away from Γ, VASP relaxed seven defect structures with PBEsol, and then, with r²SCAN, the best at each charge that the defect held. A relaxation stops, often at its first step in the second functional, once it is predicted to gain under 4 meV more in the first or 8 meV in the second, and that gain is counted. One that runs out of steps may have up to 50 meV left. The size correction (after Kumagai and Oba) uses a static permittivity of 67 to 90 by axis.", "Only the nearest neighbours are listed, so longer bonds may be left out.", "The remaining notes are on the crystal's structure and ground state.", "With spin–orbit coupling a gap in r²SCAN is usually too narrow, so it needn't be nearer the real one than the gap without."], "caution": "Some of these results are doubtful; see the notes after them.", "values": {"host_band_gap_eV": 3.9, "stable_charges": null, "transition_levels": [{"charges": "+1/0", "above_valence_band_eV": null, "below_conduction_band_eV": null}]}, "structure": {"origin_choice": 2, "cell": {"a": 5.121, "c": 11.621}, "sites": [["Bi", "4a", 0, 0.25, 0.125], ["V", "4b", 0, 0.25, 0.625], ["O", "16f", 0.1391, 0.0011, 0.7037]], "relaxed_in": "r²SCAN", "starting_structure": "a measured one from the Crystallography Open Database"}, "ground_state": {"method": "r²SCAN", "program": "our DFT code", "energy_above_hull_meV_per_atom": 0, "magnetic_order": "none"}, "notes_on_the_results": {"notes": ["VASP then ran DD-RSH-CAM on two of the defect's structures and on the perfect cell, with the atoms held. Those are the states that were stable in r²SCAN or might become so, and the hybrid hasn't tested any other charge. The valence-band top is the perfect cell's highest level, moved by r²SCAN's step from its k-point to the true top, and the gap of 3.9 eV is DD-RSH-CAM's by our DFT code. These values leave out spin–orbit coupling, which narrows the ground state's gap by 0.14 eV. DD-RSH-CAM's share of exact exchange falls from 100% at short range to 16% at long range, which is the inverse of the crystal's electronic permittivity, and is half way between at 0.4 Å. Where a band edge is made of d levels whose shell isn't full, DD-RSH-CAM's gap can be far too wide: by 1 to 3 eV in the monoxides from MnO to NiO (Liu et al., 2020, J. Phys.: Condens. Matter 32, 015502). In our tests it is 0.7 eV too wide in TiO₂, whose shell is empty, and in LiCoO₂, whose cobalt has no moment, it is 6.5 eV where HSE06 gives 4.2.", "The study in r²SCAN has these doubts. An electron traps itself beside it by 0.54 eV, and in the perfect crystal by 0.42 eV, so the defect hardly binds it, and the energy and levels at a charge of 0 aren't counted. The hybrid ran only on its structures, so a level beside a charge of 0 isn't settled here either.", "As the Fermi level rises through the gap, the defect's charge seems to go from +1 to 0. (+1/0) isn't settled, and came out 2.01 eV above the valence-band top and 1.89 eV below the conduction-band bottom. No negative state was found to be stable in the gap (but no starting structure put a second electron into the first one's distortion).", "Counting from the valence-band top, the study from r²SCAN's energies, in HSE06's gap of 3.3 eV, has (+1/0) at 2.75 eV. That puts (+1/0) 0.54 eV below HSE06's conduction-band bottom. That study's energy at a charge of 0 isn't plain r²SCAN's, whose self-interaction tends to spread a carrier. The trapped electron's energy is taken from its orbital, as calculated in the same structure without that carrier. Not all of that study's levels are settled.", "At a charge of +1, it has 4 O at 1.77 Å, where V had 4 O at 1.72 Å. At a charge of 0, with one unpaired electron and 90% of the atoms' spin on one V, it has 4 O at 1.77 Å, where V had 4 O at 1.72 Å.", "At a charge of 0, DD-RSH-CAM leaves a force of 1.3 eV/Å, net of any in the perfect cell, on an atom, so that state might gain up to some tenths of an eV by relaxing. With self-interaction taken out, the study in r²SCAN traps an electron 0.54 eV from the conduction-band bottom, at a charge of 0. Methods can differ by half an eV or more on such a carrier, even on one structure.", "Where Mo has a partly filled d or f shell, its levels are less sure, since its structures and spins are r²SCAN's, and a hybrid too can misplace such a shell. At a charge of −1 the extra electrons spread widely from each of the search's usual starting structures that settled in PBEsol, whose conduction band lies too low. So three distorted starting structures were relaxed again at a k-point where that band lies 0.13 eV higher. None gave a settled structure with those electrons localised in the gap. A DX centre isn't ruled out.", "The remaining notes are on the crystal's structure and ground state.", "The crystal's relaxation began in space group C2/c with 12 atoms in the primitive cell, and ended within 0.03 Å of the higher symmetry of space group I4_1/a.", "Without spin–orbit coupling, a wide gap in r²SCAN of an oxide of Bi is typically within about 10% of the measured edge of absorption."]}, "run_times": {"this_property": ["Our DFT code, r²SCAN DFPT permittivity and Born charges with their ground state (12 atoms, 128 k-points, further k-points of its own for the field's response): 12 s on 16 vCPUs (AMD EPYC).", "Our DFT code, RPA@r²SCAN dielectric matrix at one q-point with its ground state (12 atoms, 9 k-points, 636 empty bands, 150 eV screening cutoff): 10 s on 16 vCPUs (AMD EPYC).", "Our DFT code, DD-RSH-CAM single point (12 atoms, 75 k-points): 40 s on 16 vCPUs (AMD EPYC).", "Our DFT code, DD-RSH-CAM's screened stand-in single point with band energies (12 atoms, 75 k-points, bands at 5 k-points): 59 s on 16 vCPUs (AMD EPYC).", "Our DFT code, r²SCAN single point (12 atoms, 75 k-points): 6 s on 4 vCPUs (AMD EPYC).", "Our DFT code, HSE06 single point with band energies (12 atoms, 75 k-points, bands at 5 k-points): 73 s on 16 vCPUs (AMD EPYC).", "Our DFT code, r²SCAN single point with band energies (12 atoms, 128 k-points, bands at 4 k-points): 7 s on 4 vCPUs (AMD EPYC).", "Our DFT code, r²SCAN DFPT Γ-point phonons, permittivity and Born charges with their ground state (12 atoms, 128 k-points, further k-points of its own for the field's response): 29 s on 16 vCPUs (AMD EPYC).", "Our DFT code, r²SCAN DFPT Γ-point phonons with their ground state (12 atoms, 432 k-points): 52 s on 16 vCPUs (Intel Xeon).", "pydefect, finite-size charge corrections, 16 runs: 2 to 3 s each on 4 vCPUs, summing to 33 s.", "Its runs, timed or not, include those on the perfect crystal, and the semilocal search for the defect's structures."]}}